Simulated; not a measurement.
{"formula": "NaCrHfO4", "space_group": "Imma", "property": "electric field gradients and quadrupole couplings", "method": {"name": "r²SCAN+U (U = 1 eV on Cr)", "program": "dft", "known_error": "In our tests on 74 crystals, none a known magnet or with a U, 83 quadrupole couplings lay typically 10% from the measured ones, but small ones can be far off, and in four salts with nearly degenerate d orbitals Fe's Mössbauer splittings were mostly 1.6 to 3 times too large."}, "notes": ["The gradients are for atoms at rest. Vzz is the tensor's principal value of largest size. A coupling is the size of eQVzz/h, for the isotope's tabulated quadrupole moment Q (Stone, IAEA, INDC(NDS)-0833, 2021). A site's number counts its element's sites in the structure's order.", "Spin–orbit coupling is left out, which can move the gradients at and beside Hf. In our tests it moved some heavy elements' by next to nothing, and Bi's in Bi₂Se₃ by over half.", "The gradients are those of the magnetic state, whose order, uneven filling of the orbitals or slight distortion can give a site a gradient or an asymmetry that the structure's symmetry forbids. Where it makes a site's atoms differ, the largest is given. An NQR line leaves out the hyperfine field of that order, which would split it.", "The remaining notes are on the crystal's structure and ground state.", "In our tests on oxides, the gap in r²SCAN with a U missed measured ones by 0.5 eV on average, and was about as often too wide as too narrow.", "r²SCAN+U can choose the wrong magnetic order, or give one to a crystal that really has none."], "structure": {"cell": {"a": 6.148, "b": 6.429, "c": 8.744}, "sites": [["Na", "4e", 0, 0.25, 0.6313], ["Cr", "4c", 0.25, 0.25, 0.25], ["Hf", "4a", 0, 0, 0], ["O", "8h", 0, 0.0447, 0.236], ["O", "8i", 0.2179, 0.25, 0.0165]], "relaxed_in": "r²SCAN+U (U = 1 eV on Cr)", "starting_structure": "a calculated one from the Alexandria database"}, "values": {"sites": {"Na": {"Vzz_1e21_V_per_m2": -0.33, "asymmetry": 0.3, "Vzz_axis": "along b", "isotope": "23Na", "quadrupole_coupling_size_MHz": 0.823, "highest_NQR_line_MHz": 0.418}, "Cr": {"Vzz_1e21_V_per_m2": -1.66, "asymmetry": 0.54, "isotope": "53Cr", "quadrupole_coupling_size_MHz": 6.01, "highest_NQR_line_MHz": 3.15}, "Hf": {"Vzz_1e21_V_per_m2": -35.0, "asymmetry": 0.13, "isotope": "177Hf", "quadrupole_coupling_size_MHz": 2848, "highest_NQR_line_MHz": 609}, "O1": {"Vzz_1e21_V_per_m2": -5.06, "asymmetry": 0.54, "isotope": "17O", "quadrupole_coupling_size_MHz": 3.13, "highest_NQR_line_MHz": 0.895}, "O2": {"Vzz_1e21_V_per_m2": 4.31, "asymmetry": 0.75, "isotope": "17O", "quadrupole_coupling_size_MHz": 2.67, "highest_NQR_line_MHz": 0.735}}}, "ground_state": {"method": "r²SCAN+U", "program": "dft", "energy_above_hull_meV_per_atom": 102, "magnetic_order": "antiferromagnetic"}, "run_times": {"this_property": ["r²SCAN+U single point with electric field gradients (28 atoms, 108 k-points, spin-polarised): 32 s on 16 vCPUs (Intel Xeon)."]}}